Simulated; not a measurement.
{"film": "amorphous In–Ga oxide (In:Ga = 3:1)", "defect": "an oxygen vacancy", "method": "Plane-wave PAW DFT in VASP 6.6.1, with the potentials In_d, Ga_d_GW, Zn, O and H, at 450 eV, in a periodic amorphous cell of about 72 metal atoms, made self-consistent at the one k-point (¼, ¼, ¼). Each run begins with a rough one in PBEsol, which in a charged cell gives a BRMIX warning, as it starts from neutral atoms. Every run is a single point at a structure that r²SCAN relaxed in our DFT code, in a cell that a learned potential had quenched. A defect's structure is a minimum from a search about one site. It needn't be the lowest there, nor its charge the stable one. The cell has one defect for about 100 O, and a uniform background cancels any charge. Its O are matched to the perfect film's by the least movement, which also names any vacant site, and a distance from the defect is from the nearest of that site and its H. The O K edge is the absorption of X-rays by one O's 1s electron, in the dipole approximation, as the mean of three polarisations. The cell is made self-consistent, without spin, with a whole 1s electron or half of one taken from that O and from the cell, in the meta-GGA r²SCAN or LAK. With that density held, the empty levels are found at four special k-points. A line's energy is its level, plus the cost in total energy of the whole hole in the same functional, plus one constant for each method, which puts crystalline ZnO's highest peak at 537.6 eV, the median of seven published spectra, which span 1.1 eV. Lines are Gaussians, 1 eV wide at half height, and there are no vibrations or excitations of a second electron. Everything is for 528 to 548 eV. The edge is where the cross-section first reaches 0.25 Mb, the mean energy is weighted by it, and a peak is a maximum that stands out by 3% of the highest. An initial-state shift is the depth of r²SCAN's 1s level with no hole, less the mean in the perfect cell. For that, the levels of the half of the atoms that lie furthest from the defect are aligned with the perfect cell's. The O is the hydroxyl's, or at a vacancy the one within 4 Å whose level the vacancy changes most, up or down. It's compared with the O at the same site of the perfect film. A film's spectrum would be the mean over all its O. The initial-state shifts aren't corrected for the charged defect's periodic images or background. In, Ga and Zn count as bonded to O within 2.65, 2.35 and 2.5 Å, and to H within 2.45, 2.2 and 2.25, and H to O within 1.3.", "film's_making": "The film is modelled by 8 cubic, periodic and stoichiometric cells of 180 atoms, with no surface and no hydrogen of their own. A learned potential cooled each from a melt, at 10 K/ps from 1,900 to 700 K, at no pressure. r²SCAN relaxed the cells to zero pressure, though a cube keeps a shear stress of about 1 GPa, and aged them: it put a vacancy (neutral, and +2) or a proton at each O, or a hydride beside each metal atom, relaxed, undid that and relaxed again, and kept any form that was over 0.04 eV lower with no O–O or metal–metal bond. A wider search can still find lower ones. A sputtered or ALD film isn't made so, and its structure may differ.", "known_errors": "At three sites in r²SCAN with a whole hole, a 3×3×3 mesh in place of the four k-points changed the cross-section by 1% on average, and moved the edge and peaks by at most 0.1 eV, though a faint peak can come or go. No larger cell was tried, and no second code has repeated a spectrum.", "lab_check": "Six measured peaks of crystalline β-Ga₂O₃, In₂O₃ and Mg(OH)₂ were compared with our nearest ones. On the scale that we had fixed beforehand, from the highest peaks of ZnO and MgO, r²SCAN's with a whole hole were 1.0 eV off on average, or 30% of the peaks' spacing, which misses our bar of 15%. That matched different peaks of MgO, so after seeing the spectra we set the scale here on ZnO alone. On it the miss is 0.5 eV (15%) with a whole hole in either functional, which is no fresh test. Half a hole does as well on the oxides, but gives no separate first peak in the hydroxide. The heights weren't checked, and we found no measured spectrum of a film like these or of a defect.", "series": "O K edges: oxygen vacancies in amorphous In–Ga oxide (In:Ga = 3:1)", "cell": {"name": "cell 7, site 162, from a later search", "atoms_with_no_defect": "In54 Ga18 O108", "side_Å": 13.26, "film's_density_g/cm³": 6.51}, "charge": "+2", "metals_about_the_vacant_site_in_the_perfect_film": "In2Ga", "atoms_within_4_Å_of_the_defect_or_described_below,_by_their_numbers_in_this_cell,_xyz_in_Å": "the vacant site: 0.00 0.00 0.00; O 108: -0.71 1.13 1.15; Ga 58: -1.04 1.66 -0.57; In 48: 1.27 1.07 1.88; O 125: -1.40 0.86 -2.22; In 8: -2.33 -1.80 -0.32; O 76: 2.53 -0.70 1.44; O 178: -3.08 0.08 -0.16; O 164: 0.20 3.01 -0.87; O 72: -0.83 -2.66 -1.54; In 25: -1.58 0.02 2.80; O 74: 0.58 -3.08 0.90; O 95: 2.07 1.07 -2.31; O 123: 0.48 -0.27 3.26; O 103: -2.19 -1.80 1.72; O 141: 2.72 1.91 0.72; Ga 65: 2.29 -2.47 0.67; O 102: 2.66 -2.28 -1.14; O 130: -2.61 2.77 -0.66; In 53: 1.16 -2.67 -2.59", "about_this_form": ["The film doesn't go back once this defect is undone, so its changes include a lasting rearrangement."], "O": "atom 178", "is": "the most changed O within 4 Å", "neighbours_(and_how_many_O_each_metal_has)": "In at 2.03 Å (4 O), In at 2.11 Å (5 O), In at 2.13 Å (6 O)", "from_the_defect_Å": 3.08, "in_the_perfect_film": "In at 2.07 Å (4 O), Ga at 2.11 Å (6 O), In at 2.17 Å (6 O), In at 2.21 Å (5 O)", "moved_from_there_Å": 0.17, "initial-state_shift_in_r²SCAN_eV": -0.29, "of_which_the_change_from_the_perfect_film_eV": -0.7, "absorption_in_the_perfect_film": {"cross-section_in_Mb_at_every_0.5_eV_from_528_eV": {"r²SCAN, whole hole": "0.00 0.00 0.00 0.00 0.00 0.01 0.05 0.15 0.32 0.56 0.80 0.92 0.90 0.78 0.77 0.86 0.89 0.82 0.65 0.60 0.64 0.71 0.74 0.70 0.64 0.60 0.56 0.46 0.35 0.33 0.34 0.36 0.36 0.33 0.31 0.30 0.29 0.28 0.29 0.30 0.32", "r²SCAN, half a hole": "0.00 0.00 0.00 0.00 0.01 0.03 0.09 0.19 0.35 0.57 0.80 0.95 0.88 0.76 0.80 0.92 1.09 1.05 0.82 0.70 0.72 0.83 0.91 0.88 0.85 0.84 0.75 0.57 0.46 0.43 0.44 0.44 0.41 0.38 0.36 0.34 0.32 0.32 0.32 0.34 0.37", "LAK, whole hole": "0.00 0.00 0.00 0.00 0.00 0.02 0.06 0.17 0.35 0.57 0.77 0.87 0.87 0.77 0.78 0.89 0.88 0.74 0.58 0.56 0.61 0.68 0.70 0.66 0.61 0.57 0.54 0.46 0.35 0.33 0.34 0.36 0.35 0.32 0.30 0.29 0.28 0.28 0.28 0.29 0.33"}, "peaks_in_eV_(and_Mb)": {"r²SCAN, whole hole": "533.7 (0.93), 535.9 (0.89), 538.9 (0.74), 543.6 (0.37)", "r²SCAN, half a hole": "533.6 (0.96), 536.2 (1.12), 539.1 (0.91)", "LAK, whole hole": "533.7 (0.88), 535.7 (0.91), 538.8 (0.71), 543.6 (0.36)"}, "edge_eV": {"r²SCAN, whole hole": 531.82, "r²SCAN, half a hole": 531.72, "LAK, whole hole": 531.75}, "mean_energy_eV": {"r²SCAN, whole hole": 538.33, "r²SCAN, half a hole": 538.52, "LAK, whole hole": 538.31}}, "absorption_with_the_defect": {"cross-section_in_Mb_at_every_0.5_eV_from_528_eV": {"r²SCAN, whole hole": "0.00 0.00 0.00 0.01 0.03 0.10 0.24 0.39 0.53 0.66 0.73 0.72 0.62 0.55 0.57 0.64 0.77 0.79 0.72 0.69 0.75 0.78 0.74 0.66 0.58 0.51 0.43 0.36 0.33 0.32 0.33 0.36 0.36 0.37 0.36 0.33 0.31 0.33 0.36 0.38 0.39", "r²SCAN, half a hole": "0.00 0.00 0.00 0.02 0.06 0.14 0.27 0.41 0.58 0.73 0.78 0.71 0.63 0.59 0.59 0.74 0.95 0.92 0.80 0.80 0.85 0.89 0.92 0.89 0.80 0.68 0.55 0.45 0.40 0.39 0.42 0.43 0.44 0.43 0.38 0.35 0.36 0.40 0.41 0.41 0.42", "LAK, whole hole": "0.00 0.00 0.00 0.01 0.05 0.13 0.27 0.40 0.53 0.64 0.69 0.67 0.59 0.55 0.58 0.68 0.78 0.72 0.64 0.64 0.72 0.75 0.71 0.64 0.56 0.50 0.43 0.36 0.32 0.31 0.34 0.36 0.35 0.35 0.35 0.32 0.31 0.33 0.36 0.38 0.39"}, "peaks_in_eV_(and_Mb)": {"r²SCAN, whole hole": "533.2 (0.74), 536.3 (0.80), 538.4 (0.78), 544.6 (0.37)", "r²SCAN, half a hole": "532.9 (0.79), 536.2 (0.96), 539.1 (0.92), 544.0 (0.44)", "LAK, whole hole": "533.1 (0.70), 536.0 (0.78), 538.4 (0.76), 543.5 (0.36)"}, "edge_eV": {"r²SCAN, whole hole": 531.04, "r²SCAN, half a hole": 530.93, "LAK, whole hole": 530.95}, "mean_energy_eV": {"r²SCAN, whole hole": 538.39, "r²SCAN, half a hole": 538.5, "LAK, whole hole": 538.37}}, "change_from_the_perfect_film_eV": {"edge": {"r²SCAN, whole hole": -0.77, "r²SCAN, half a hole": -0.78, "LAK, whole hole": -0.8}, "mean energy": {"r²SCAN, whole hole": 0.06, "r²SCAN, half a hole": -0.02, "LAK, whole hole": 0.06}}, "run_times": ["r²SCAN ground state, with core levels and field gradients, in VASP, 2 runs (179 to 180 atoms): 654 to 718 s each on 16 vCPUs (AMD EPYC, Intel Xeon).", "r²SCAN single point with a core hole, and its absorption at that density, in VASP, 2 runs (179 to 180 atoms): 1,815 to 1,989 s each on 16 vCPUs (AMD EPYC, Intel Xeon).", "r²SCAN single point with half a core hole, and its absorption at that density, in VASP, 2 runs (179 to 180 atoms): 2,796 to 3,174 s each on 16 vCPUs (AMD EPYC).", "LAK single point with a core hole, and its absorption at that density, in VASP, 2 runs (179 to 180 atoms): 2,745 to 3,018 s each on 16 vCPUs (Intel Xeon).", "LAK ground state, with core levels and field gradients, in VASP, 2 runs (179 to 180 atoms): 831 to 889 s each on 16 vCPUs (Intel Xeon)."]}